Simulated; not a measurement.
{"formula": "La(SeO3)F", "space_group": "P2_1/m", "property": "phonon spectrum", "method": {"name": "harmonic phonons by finite displacements in r²SCAN", "program": "The DFT code for the forces and phonopy 4.13 for the interpolation, with our own scripts for the force constants and sums", "known_error": "In our tests of r²SCAN on insulators without moments, the highest optical frequency at Γ, without any longitudinal shift, was typically 1.3% from the measured one (91 crystals) and the entropy at 298 K 1.2% (62), with nine in ten within about 6 and 4%, but one soft polar mode was 30% too low."}, "notes": ["The force constants are from frozen waves at 8 distinct wavevectors, on a superlattice that is at least 9 Å across.", "The LO–TO splitting is from Born charges and ε∞ found by perturbation theory with r²SCAN.", "The optical frequencies at Γ are without the shift of the longitudinal modes.", "The sums over the modes are given whether or not the crystal survives to each temperature, and leave out anharmonicity and thermal expansion.", "An instability between the calculated wavevectors could be missed, as could a weak one to a uniform strain.", "The Debye temperature is that of a Debye spectrum with the same mean frequency, and can lie far from the usual one, which rests on the sound waves.", "The dispersion's lines are in the reciprocal axes of the conventional cell, and run from Γ up to the wave that doubles the primitive cell. A point with * is interpolated, which is least sure for the lowest branches, and can make a real mode imaginary. At ζ = 0 the longitudinal modes have their shift for that direction. On a superlattice under 10 Å across, a low mode with * can be off by half or more, as one was in our test of HfVGe. Here the interpolation may well make the lowest modes too soft.", "Wavevectors q are in the reciprocal axes of the conventional cell.", "The remaining notes are on the crystal's structure and ground state.", "The gap in r²SCAN is typically 20 to 30% too narrow, by our tests."], "caution": "Some of these results are doubtful; see the notes after them.", "values": {"has_imaginary_modes": false, "highest_frequency_cm-1": 879, "optical_frequencies_at_gamma_cm-1": [36, 64, 71, 73, 77, 78, 93, 103, 105, 113, 120, 146, 161, 171, 172, 201, 209, 228, 241, 315, 329, 330, 355, 416, 425, 454, 464, 647, 693, 752, 762, 838, 844], "highest_longitudinal_frequency_at_gamma_cm-1": 879, "frequencies_at_zone_boundary_cm-1": {"q = (1/2, 0, 0)": [17, 20, 44, 67, 72, 80, 88, 91, 95, 98, 114, 141, 161, 163, 164, 168, 191, 196, 212, 224, 229, 240, 317, 355, 390, 417, 444, 445, 467, 477, 647, 688, 746, 747, 852, 852], "q = (0, 0, 1/2)": [20, 32, 34, 64, 70, 73, 79, 86, 88, 91, 96, 118, 129, 129, 133, 162, 179, 200, 207, 226, 233, 246, 319, 329, 331, 348, 415, 421, 462, 504, 650, 691, 744, 827, 845, 864], "q = (0, 1/2, 0)": [25, 25, 42, 42, 67, 67, 88, 88, 96, 96, 107, 107, 127, 127, 145, 145, 186, 186, 206, 206, 246, 246, 329, 329, 342, 342, 421, 421, 459, 459, 730, 730, 765, 765, 840, 840], "q = (1/2, 0, 1/2)": [26, 55, 57, 68, 68, 84, 97, 102, 112, 124, 124, 128, 157, 163, 169, 172, 187, 194, 202, 227, 234, 246, 319, 349, 397, 414, 417, 428, 474, 502, 648, 687, 723, 800, 850, 861], "q = (0, 1/2, 1/2)": [26, 26, 63, 63, 78, 78, 94, 94, 100, 100, 106, 106, 128, 128, 136, 136, 198, 198, 216, 216, 248, 248, 329, 329, 336, 336, 418, 418, 470, 470, 687, 687, 791, 791, 848, 848], "q = (1/2, 1/2, 1/2)": [45, 45, 85, 85, 93, 93, 113, 113, 118, 118, 124, 124, 134, 134, 180, 180, 196, 196, 214, 214, 240, 240, 335, 335, 406, 406, 422, 422, 480, 480, 682, 682, 764, 764, 855, 855], "q = (1/2, 1/2, 0)": [47, 47, 67, 67, 87, 87, 90, 90, 121, 121, 125, 125, 136, 136, 178, 178, 198, 198, 215, 215, 238, 238, 336, 336, 403, 403, 440, 440, 467, 467, 713, 713, 732, 732, 850, 850]}, "dispersion_cm-1": {"(ζ, 0, 0)": {"ζ = 0": [0, 0, 0, 36, 64, 71, 73, 78, 81, 93, 103, 110, 113, 120, 146, 161, 171, 175, 202, 209, 228, 241, 315, 330, 355, 407, 416, 453, 454, 475, 647, 693, 752, 762, 844, 851], "ζ = 1/4*": [10, 13, 53, 60, 68, 74, 81, 87, 93, 106, 106, 138, 142, 144, 151, 168, 169, 183, 207, 210, 228, 240, 316, 355, 364, 415, 426, 451, 459, 475, 647, 690, 749, 755, 848, 852], "ζ = 1/2": [17, 20, 44, 67, 72, 80, 88, 91, 95, 98, 114, 141, 161, 163, 164, 168, 191, 196, 212, 224, 229, 240, 317, 355, 390, 417, 444, 445, 467, 477, 647, 688, 746, 747, 852, 852]}, "(0, ζ, 0)": {"ζ = 0": [0, 0, 0, 36, 64, 71, 73, 77, 78, 98, 103, 105, 113, 120, 161, 171, 172, 175, 201, 209, 228, 274, 329, 329, 330, 355, 416, 425, 454, 464, 693, 752, 762, 768, 838, 844], "ζ = 1/4*": [9, 20, 33, 59, 65, 65, 70, 78, 97, 97, 104, 104, 116, 121, 154, 157, 181, 181, 203, 208, 232, 265, 329, 329, 333, 351, 418, 424, 456, 462, 706, 747, 762, 767, 838, 843], "ζ = 1/2": [25, 25, 42, 42, 67, 67, 88, 88, 96, 96, 107, 107, 127, 127, 145, 145, 186, 186, 206, 206, 246, 246, 329, 329, 342, 342, 421, 421, 459, 459, 730, 730, 765, 765, 840, 840]}, "(0, 0, ζ)": {"ζ = 0": [0, 0, 0, 36, 64, 71, 73, 78, 84, 93, 103, 109, 113, 120, 146, 161, 171, 174, 209, 228, 241, 275, 315, 329, 330, 355, 416, 426, 454, 508, 647, 693, 752, 818, 844, 864], "ζ = 1/4*": [6, 18, 40, 49, 68, 70, 78, 78, 87, 93, 102, 114, 115, 128, 137, 161, 177, 180, 206, 231, 243, 259, 316, 329, 330, 352, 418, 420, 459, 506, 649, 692, 748, 822, 845, 864], "ζ = 1/2": [20, 32, 34, 64, 70, 73, 79, 86, 88, 91, 96, 118, 129, 129, 133, 162, 179, 200, 207, 226, 233, 246, 319, 329, 331, 348, 415, 421, 462, 504, 650, 691, 744, 827, 845, 864]}}, "density_of_states": {"bin_width_cm-1": 50, "percent_of_modes": [5, 19, 16, 10, 11, 0, 6, 4, 7, 5, 0, 0, 0, 4, 4, 3, 4, 3]}, "mean_frequency_cm-1": 297, "mean_frequency_by_element_cm-1": {"La": 138, "Se": 249, "O": 399, "F": 196}, "debye_temperature_of_the_mean_frequency_K": 569, "widest_gap_cm-1": 135, "branch_groups": [{"branches": 22, "range_cm-1": [0, 276], "kinetic_energy_percent": {"O": 35, "La": 27, "Se": 19, "F": 19}}, {"branches": 8, "range_cm-1": [315, 512], "kinetic_energy_percent": {"O": 64, "F": 23, "Se": 11}}, {"branches": 4, "range_cm-1": [647, 827], "kinetic_energy_percent": {"O": 83, "Se": 16}}, {"branches": 2, "range_cm-1": [838, 879], "kinetic_energy_percent": {"O": 88, "Se": 11}}], "zero_point_energy_meV_per_atom": 55.2, "vibrational_free_energy_meV_per_atom": {"50 K": 54, "100 K": 51, "200 K": 35, "298 K": 10, "600 K": -104, "1000 K": -311}, "vibrational_entropy_J_per_K_mol_atoms": {"50 K": 3.9, "100 K": 10.2, "200 K": 20.4, "298 K": 28.0, "600 K": 43.4, "1000 K": 55.6}, "isochoric_heat_capacity_J_per_K_mol_atoms": {"50 K": 6.4, "100 K": 11.9, "200 K": 17.4, "298 K": 20.2, "600 K": 23.4, "1000 K": 24.3}, "isochoric_specific_heat_at_298_K_J_per_g_K": 0.426, "mean_on_site_force_constant_N_per_m": {"La": 201, "Se": 559, "O": 216, "F": 64}, "rms_displacement_along_one_axis_at_298_K_Å": null, "rms_displacement_along_one_axis_at_0_K_Å": null, "rms_displacement_by_axis_at_298_K_Å": null}, "structure": {"cell": {"a": 4.693, "b": 7.404, "c": 6.8, "beta": 98.19}, "sites": [["La", "2e", 0.0505, 0.25, 0.146], ["Se", "2e", 0.8122, 0.25, 0.6496], ["O", "2e", 0.068, 0.25, 0.5017], ["O", "4f", 0.0816, 0.5791, 0.1847], ["F", "2e", 0.5515, 0.25, 0.1597]], "relaxed_in": "r²SCAN", "starting_structure": "a guess, made by putting other elements into another crystal's structure, and relaxing or resizing it with learned potentials"}, "ground_state": {"method": "r²SCAN", "program": "dft", "energy_above_hull_meV_per_atom": 57, "magnetic_order": "none"}, "notes_on_the_results": {"notes": ["No mode is imaginary at the wavevectors that were calculated. Between them the interpolation dips to 7i cm⁻¹ in a few modes, which is probably its own error. Calculated directly at q = (1/6, 0, 1/6), where it gave 7i, the lowest mode is 6 cm⁻¹.", "The zone's boundary is listed only where a wave doubles the cell. The softest mode there has 50% of its kinetic energy on La, 32% on Se and 18% on O, and moves the atoms mostly along b.", "The displacements are unsettled and may be far off, and the sums at 50 to 200 K are less sure than the rest, since they rest on the longest waves, which the interpolation makes too soft.", "The remaining notes are on the crystal's structure and ground state.", "Another structure of this formula, one from the Materials Project in space group P2_1/c, lies 53 meV per atom below the crystal."]}, "run_times": {"this_property": ["r²SCAN single point, 93 runs: from 15 s (12 atoms, 48 k-points) to 65 s (24 atoms, 24 k-points) on 4 vCPUs (Intel Xeon), summing to 66 min.", "r²SCAN single point, 11 runs (72 atoms, 9 k-points): 31 to 65 s each on 16 vCPUs, summing to 9.2 min.", "r²SCAN DFPT permittivity and Born charges with their ground state (12 atoms, 45 k-points, further k-points of its own for the field's response): 16 s on 16 vCPUs (Intel Xeon).", "phonopy, phonon spectrum and thermal properties from given force constants (12 atoms): 4 s on 4 vCPUs (AMD EPYC).", "phonopy, phonon density of states from given force constants (12 atoms): 3 s on 4 vCPUs (AMD EPYC).", "phonopy, phonon dispersion from given force constants (12 atoms): 2 s on 4 vCPUs (AMD EPYC).", "Together these used 6.9 vCPU-hours."]}}